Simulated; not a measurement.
{"formula": "SrCa2N2", "space_group": "P-3m1", "property": "Seebeck coefficient against doping and temperature", "of": {"carriers": "holes"}, "method": {"name": "Boltzmann equation at a constant relaxation time, on HSE06's bands with spin–orbit coupling, as our own script fitted them to its levels and r²SCAN's", "program": "The DFT code and BoltzTraP2 26.3.1", "known_error": "In our only tests with gaps over 1 eV in r²SCAN, on three oxides and TiCoSb, whose gaps reach 2.2 eV, it fell short of all 14 measured coefficients, typically by a third."}, "notes": ["BoltzTraP2 interpolated the bands from 163 k-points that symmetry leaves distinct, and misses further points near the edges by about 2 meV.", "Each mass is that of one parabolic band with as many holes and the same conductivity or Seebeck coefficient.", "The values without an axis are for grains of all orientations side by side.", "While one sign of carrier conducts, the coefficient depends on how the relaxation time changes with energy, and not on its length. The second set of values has scattering in proportion to the density of states, which in doped crystals missed measurements by more, nearly always falling short, and sometimes had the wrong sign.", "Doping only moves the Fermi level in the static crystal's bands, which is crude at 10²¹ per cm³. Phonon drag and polarons are left out, and whether the crystal can be so doped or so heated isn't calculated.", "The remaining notes are on the crystal's structure and ground state.", "The gap in r²SCAN is typically 20 to 30% too narrow, by our tests."], "caution": "Some of these results are doubtful; see the notes after them.", "values": {"net_doping_per_cm3": [1e+18, 1e+19, 1e+20, 1e+21], "seebeck_coefficient_microvolt_per_K": {"300 K": [666, 468, 274, 109], "600 K": [763, 565, 368, 183], "900 K": [823, 625, 427, 236]}, "seebeck_coefficient_with_scattering_by_density_of_states_microvolt_per_K": {"300 K": [606, 408, 217, 61], "600 K": [696, 498, 301, 115], "900 K": [752, 554, 356, 163]}, "seebeck_coefficient_by_axis_microvolt_per_K": {"a": {"300 K": [665, 467, 273, 108], "600 K": [761, 563, 366, 181], "900 K": [819, 621, 423, 232]}, "c": {"300 K": [670, 472, 278, 114], "600 K": [771, 573, 376, 192], "900 K": [837, 638, 441, 250]}}, "conductivity_over_relaxation_time_1e18_per_ohm_m_s": {"300 K": [0.018, 0.18, 1.7, 16], "600 K": [0.014, 0.14, 1.4, 13], "900 K": [0.011, 0.11, 1.0, 9.7]}, "conductivity_over_relaxation_time_by_axis_1e18_per_ohm_m_s": {"a": {"300 K": [0.021, 0.21, 2.1, 19], "600 K": [0.017, 0.17, 1.7, 15], "900 K": [0.013, 0.13, 1.2, 11]}, "c": {"300 K": [0.01, 0.1, 0.99, 9.3], "600 K": [0.0085, 0.084, 0.84, 7.8], "900 K": [0.0066, 0.066, 0.66, 6.2]}}, "fermi_level_below_the_valence_band_top_eV": {"300 K": [-0.14, -0.08, -0.01, 0.08], "600 K": [-0.33, -0.21, -0.09, 0.04], "900 K": [-0.57, -0.39, -0.21, -0.02]}, "conductivity_mass_in_electron_masses": {"300 K": [1.6, 1.6, 1.6, 1.8], "600 K": [2.0, 2.0, 2.0, 2.2], "900 K": [2.7, 2.7, 2.7, 2.9]}, "seebeck_mass_in_electron_masses": {"300 K": [3.8, 3.8, 3.8, 4.0], "600 K": [4.0, 4.0, 4.1, 4.1], "900 K": [4.3, 4.3, 4.3, 4.3]}, "highest_power_factor_over_relaxation_time_1e10_W_per_m_K2_s": {"300 K": 19, "600 K": 43, "900 K": 54}, "doping_at_that_power_factor_per_cm3": {"300 K": 6e+20, "600 K": 1e+21, "900 K": 1e+21}, "seebeck_coefficient_at_that_power_factor_microvolt_per_K": {"300 K": 137, "600 K": 183, "900 K": 236}, "gap_of_these_bands_eV": 2.61}, "structure": {"cell": {"a": 3.973, "c": 6.75}, "sites": [["Sr", "1a", 0, 0, 0], ["Ca", "2d", "1/3", "2/3", 0.3515], ["N", "2d", "1/3", "2/3", 0.7442]], "relaxed_in": "r²SCAN", "starting_structure": "a calculated one from the Alexandria database"}, "ground_state": {"method": "r²SCAN", "program": "dft", "energy_above_hull_meV_per_atom": 37, "magnetic_order": "none"}, "notes_on_the_results": {"notes": ["The bands are r²SCAN's, corrected by a fit to HSE06's own levels at 60 k-points. Near the edges the fit misses a point that is left out of it by about 5 meV, on average.", "The bands have a gap of 2.61 eV, against a gap of 2.12 eV in r²SCAN with spin–orbit coupling.", "Within 0.3 eV of their top, the valence bands have maxima at M (3 valleys) and at a point near k = (0, 0.25, 0.45) (6 valleys, 0.27 eV lower). Here k is in the reciprocal axes of the conventional cell. Valleys with a barrier of under 15 meV between them count as one.", "The highest power factor is sought among the dopings of 10¹⁷ to 10²¹ per cm³ that give the coefficient the carriers' own sign, and leave the Fermi level within 0.5 eV of the gap. At 600 and 900 K it is still rising at one of those limits."]}, "run_times": {"this_property": ["r²SCAN+SOC single point with band energies, 4 runs (5 atoms, 144 k-points): from 12 s (bands at 18 k-points) to 21 s (bands at 54 k-points) on 4 vCPUs (Intel Xeon), summing to 59 s.", "r²SCAN+SOC single point with band energies (5 atoms, 144 k-points, bands at 139 k-points): 13 s on 16 vCPUs (Intel Xeon).", "Gaussian-process model of a hybrid's correction to the bands, 3 runs: 1 s each on 4 vCPUs (Intel Xeon), summing to 3 s.", "HSE06+SOC single point with band energies, 2 runs (5 atoms, 75 k-points, light settings): 54 s (bands at 28 k-points) and 69 s (bands at 20 k-points) on 16 vCPUs (Intel Xeon).", "BoltzTraP2, band interpolation and Boltzmann transport (5 atoms, 8 bands, 163 irreducible k-points): 7 s on 4 vCPUs (Intel Xeon).", "BoltzTraP2, band interpolation and search for valleys (5 atoms, 8 bands, 163 irreducible k-points): 3 s on 4 vCPUs (Intel Xeon).", "Together these used 41 vCPU-minutes."]}}